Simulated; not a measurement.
{"material": "amorphous SiO₂/largely crystalline HfO₂ with an oxide layer of Be, at 10.9×10¹⁴ cations/cm²", "family": "thinner and thicker dipole layers between amorphous silica and largely crystalline hafnia", "design": {"dopant": "Be", "codopant": null, "share": 50, "cations": 12}, "added_cations_1e14_per_cm2": {"Be": 10.88}, "method": "Learned potentials made this structure. NEP89 quenched the two films, and PET-MAD relaxed them, and then, with every mass set to 25 u, melted the middle of the stack at 5000 K, held it at 3200 K for 4.5 ps, cooled it to 1400 K in 9 ps and then to 100 K, and relaxed it. r²SCAN at 500 eV (PAW, Γ point, dipole correction) then relaxed it for up to 12 steps, towards 0.12 eV/Å. Atoms tagged 0 stayed where the potentials put them, and those tagged 2 moved as one body. The undoped stacks' and crystalline oxides' values were calculated beforehand in the DFT code, with the same PAW files. A threshold shift is the vacuum step of a blank, which is the same stack with a layer of HfO₂, less this stack's. The blank's layer has as many cations as this one. What HSE06 adds to the blank is taken from a blank with eight. No cell was tested for whether bonds still join the silica to the hafnia.", "check_against_measurements": "At this dose the method failed its check. With La, Al and Y, mean shifts from the blank were 0.37 V off, where predicting no shift gives 0.29, though the three came out in the measured order. From the stack with no layer, which wasn't the check's zero, they were 0.20 V off. The measured values were interpolated or scaled from other doses, and the other elements and quantities are unchecked at this one. No measured shift was compared for Be.", "limits": "There is no silicon channel, gate metal or fixed charge, and the layer was put at the interface by hand. The potentials have no explicit long-range electrostatics. PET-MAD's energies favour large dipoles more than r²SCAN's do, so it probably exaggerates differences between layers. The slab's free faces can set its gap. The melt's height is fixed by an assumed volume for each oxide, which the added thickness mostly repeats.", "note": "This is one small glass. Its step scatters from glass to glass by 0.6 to 1.2 V, depending on the layer, so only the mean of many is a prediction. A state's shares are as the DFT code divides it among the atoms, and another division would give other shares.", "zero_of_the_shifts": "The blank only adds HfO₂ to HfO₂, which should shift nothing, yet its vacuum step lies 0.41 ± 0.05 V from that of the stack with no layer, for an unknown cause. So the zero of these shifts is unsure by about that much, and those from the blank were mostly more negative than the measured ones. This layer's mean shift is negative from the blank and positive from the stack with no layer, so the calculation doesn't show which way it moves a threshold.", "threshold_shift_of_all_cells_V": {"mean": -0.054, "standard_error": 0.084, "cells": 128, "mean_from_the_stack_with_no_layer": 0.356}, "r2SCAN": {"vacuum_step_hafnia_less_silica_eV": -1.077, "slab_gap_eV": 3.994, "highest_filled_state_shares": {"O": 0.95, "Si": 0.0, "Hf": 0.02, "Be": 0.03}, "lowest_empty_state_shares": {"O": 0.42, "Si": 0.0, "Hf": 0.57, "Be": 0.0}, "threshold_shift_V": 0.065, "largest_force_left_eV_per_angstrom": 0.091, "dopants": {"Be": {"effective_coordination_number": 3.25, "oxygen_bond_angstrom": 1.577, "share_of_its_oxygens_on_Si": 0.44, "share_of_its_oxygens_on_Hf": 0.7}}, "Si_O_Si_bridges": 41, "oxygens_on_one_Si": 15, "O_O_bonds": 0}, "structure_from_the_learned_potentials": {"cell_angstrom": [10.5, 10.5, 28.0], "elements": "O O Si O O O O O O Si Si O Si Si Si O O O Si O O O Si O O O Si Si O O Si O O O Si O Si O O Si O O O O O Si O Si O Si Si O O Si Si Si O O O O O Si O O O O Si Si O O O O Hf O O Hf Hf O O Hf O O O Hf O O O O O O O O O Hf O O O Hf Hf O O Hf O Hf O O Hf O Hf O Hf O O O Hf O Hf Hf O O O O O Hf Hf O Hf Hf Hf Hf O O O O O O Hf O O O O Hf O O Be O Be Be Be O O O Be Be O Be Be O O Be Be Be O O Be O O O", "tags": "011110111000001011111011111000010110111000100010011000110110111011010101211221211111222112112222112221111222212121111222221121121111112211222222111111111111111111111111", "positions_angstrom": [[4.499, 5.243, 8.016], [1.848, 2.622, 9.815], [5.894, 5.167, 12.359], [4.372, 8.895, 12.026], [0.353, 0.771, 13.798], [5.368, 9.921, 7.845], [5.313, 3.766, 12.968], [9.205, 0.34, 9.6], [0.333, 6.589, 9.537], [0.792, 3.009, 8.666], [7.914, 2.068, 6.392], [8.447, 5.785, 8.525], [2.76, 0.124, 5.651], [0.438, 2.083, 5.881], [9.189, 6.633, 9.703], [2.792, 8.955, 5.238], [2.225, 7.8, 10.984], [8.765, 8.238, 9.652], [1.583, 6.376, 10.544], [1.049, 2.889, 12.405], [9.963, 9.442, 11.778], [0.823, 3.657, 5.497], [3.684, 8.423, 10.64], [5.705, 0.894, 9.852], [8.744, 6.077, 11.088], [7.575, 2.244, 10.628], [2.085, 2.064, 11.322], [3.788, 9.513, 8.039], [1.086, 4.467, 7.947], [6.609, 2.054, 5.387], [2.963, 7.455, 6.069], [4.604, 7.326, 9.858], [4.731, 3.863, 5.761], [5.889, 4.491, 16.623], [4.393, 5.721, 9.617], [4.02, 1.155, 5.233], [4.975, 5.832, 16.451], [2.814, 5.448, 10.01], [7.444, 10.034, 11.322], [8.201, 5.135, 7.068], [9.337, 1.757, 5.638], [6.716, 5.608, 6.499], [1.424, 6.727, 14.494], [8.079, 3.522, 7.096], [2.84, 0.066, 7.271], [6.01, 0.874, 8.261], [5.419, 5.082, 10.742], [5.057, 2.26, 5.919], [9.622, 5.495, 6.298], [9.093, 1.847, 10.264], [6.64, 1.009, 11.15], [3.342, 8.028, 7.546], [1.396, 0.926, 5.191], [5.08, 5.308, 6.486], [0.141, 0.359, 12.222], [0.378, 2.641, 14.03], [7.493, 1.018, 7.582], [1.558, 0.527, 11.46], [7.381, 5.084, 12.969], [1.676, 6.366, 6.086], [0.998, 5.745, 11.93], [4.883, 8.122, 13.363], [9.841, 2.988, 9.431], [4.261, 6.503, 5.688], [3.473, 9.644, 9.621], [9.306, 2.593, 14.524], [0.707, 5.04, 6.435], [8.846, 9.554, 10.552], [0.707, 1.94, 7.463], [3.548, 2.318, 11.81], [5.08, 1.998, 7.532], [6.16, 1.094, 12.693], [9.084, 4.716, 21.27], [2.82, 4.448, 13.308], [9.231, 0.008, 19.063], [3.832, 2.129, 22.375], [7.332, 2.13, 22.377], [2.116, 10.036, 19.16], [5.581, 6.078, 22.75], [2.248, 4.726, 15.231], [5.808, 0.454, 16.67], [1.55, 7.455, 18.636], [0.799, 5.343, 16.708], [7.452, 0.423, 18.212], [0.328, 8.852, 20.994], [9.085, 3.274, 22.799], [3.832, 8.852, 20.991], [4.815, 2.202, 18.316], [4.004, 5.944, 17.819], [3.836, 6.13, 20.792], [8.423, 4.733, 15.97], [0.411, 4.406, 14.102], [7.326, 8.85, 20.992], [9.077, 9.964, 21.277], [7.33, 6.132, 20.792], [9.078, 0.83, 22.749], [1.994, 4.808, 19.202], [0.274, 5.886, 18.621], [5.58, 9.968, 21.28], [7.337, 3.602, 20.983], [2.081, 3.271, 22.793], [0.692, 0.87, 18.73], [5.654, 10.25, 19.206], [5.476, 2.457, 16.343], [9.202, 4.579, 19.12], [0.332, 6.132, 20.79], [5.585, 4.718, 21.268], [5.581, 0.833, 22.756], [0.329, 7.375, 22.38], [8.268, 0.092, 14.069], [3.831, 7.376, 22.38], [9.229, 8.192, 15.747], [9.076, 8.52, 22.804], [7.324, 2.522, 17.816], [9.835, 10.036, 15.337], [4.096, 8.812, 17.645], [9.774, 6.155, 15.578], [0.33, 2.128, 22.374], [2.08, 6.076, 22.746], [3.834, 3.6, 20.982], [2.08, 0.829, 22.747], [0.328, 0.881, 20.79], [3.126, 0.661, 16.5], [7.436, 4.408, 18.133], [7.327, 7.376, 22.381], [3.414, 3.46, 16.581], [3.644, 3.812, 18.583], [2.08, 9.963, 21.275], [5.56, 8.988, 16.186], [3.389, 7.472, 18.962], [5.657, 4.555, 19.177], [8.566, 0.718, 16.402], [7.291, 9.005, 17.358], [9.513, 6.567, 13.59], [3.838, 0.881, 20.792], [2.08, 8.519, 22.803], [3.892, 0.457, 18.463], [2.239, 2.135, 18.763], [7.328, 0.882, 20.793], [0.332, 3.601, 20.98], [5.577, 8.523, 22.809], [2.084, 4.715, 21.268], [9.081, 6.078, 22.748], [5.583, 3.276, 22.795], [8.558, 5.935, 12.547], [9.146, 6.739, 17.649], [8.152, 3.644, 14.888], [6.973, 10.242, 13.348], [1.386, 4.437, 12.725], [6.108, 9.044, 14.026], [4.418, 2.097, 14.682], [6.007, 7.043, 16.365], [8.167, 1.426, 14.966], [0.501, 6.469, 13.241], [3.847, 8.298, 14.625], [2.25, 8.052, 14.773], [3.824, 3.439, 12.781], [6.949, 2.544, 14.856], [5.27, 6.61, 12.911], [8.442, 8.015, 17.111], [5.72, 2.358, 13.671], [3.031, 1.993, 15.581], [0.56, 0.34, 16.828], [1.407, 9.236, 15.221], [1.88, 10.331, 16.16], [9.639, 1.538, 11.748], [3.942, 5.747, 15.273], [1.652, 2.573, 15.074]]}, "structure_after_r2SCAN": {"cell_angstrom": [10.5, 10.5, 28.0], "elements": "O O Si O O O O O O Si Si O Si Si Si O O O Si O O O Si O O O Si Si O O Si O O O Si O Si O O Si O O O O O Si O Si O Si Si O O Si Si Si O O O O O Si O O O O Si Si O O O O Hf O O Hf Hf O O Hf O O O Hf O O O O O O O O O Hf O O O Hf Hf O O Hf O Hf O O Hf O Hf O Hf O O O Hf O Hf Hf O O O O O Hf Hf O Hf Hf Hf Hf O O O O O O Hf O O O O Hf O O Be O Be Be Be O O O Be Be O Be Be O O Be Be Be O O Be O O O", "tags": "011110111000001011111011111000010110111000100010011000110110111011010101211221211111222112112222112221111222212121111222221121121111112211222222111111111111111111111111", "positions_angstrom": [[4.499, 5.243, 8.016], [1.934, 2.6, 9.719], [6.05, 5.021, 12.192], [4.432, 8.775, 12.013], [0.598, 0.544, 13.608], [5.368, 9.921, 7.845], [5.517, 3.6, 12.839], [9.374, 0.412, 9.459], [0.382, 6.531, 9.479], [0.792, 3.009, 8.666], [7.914, 2.068, 6.392], [8.447, 5.785, 8.525], [2.76, 0.124, 5.651], [0.438, 2.083, 5.881], [9.248, 6.749, 9.575], [2.792, 8.955, 5.238], [2.26, 7.698, 10.986], [8.975, 8.338, 9.218], [1.614, 6.287, 10.495], [1.225, 2.72, 12.292], [10.086, 9.354, 11.511], [0.823, 3.657, 5.497], [3.714, 8.341, 10.631], [5.713, 0.894, 9.845], [8.769, 6.612, 11.057], [7.649, 2.164, 10.602], [2.237, 1.942, 11.166], [3.788, 9.513, 8.039], [1.086, 4.467, 7.947], [6.609, 2.054, 5.387], [2.963, 7.455, 6.069], [4.638, 7.249, 9.859], [4.731, 3.863, 5.761], [6.183, 4.216, 16.51], [4.414, 5.658, 9.596], [4.02, 1.155, 5.233], [5.282, 5.557, 16.272], [2.844, 5.371, 9.972], [7.565, 9.919, 11.023], [8.201, 5.135, 7.068], [9.337, 1.757, 5.638], [6.716, 5.608, 6.499], [1.614, 6.516, 14.38], [8.079, 3.522, 7.096], [2.84, 0.066, 7.271], [6.01, 0.874, 8.261], [5.451, 4.932, 10.631], [5.057, 2.26, 5.919], [9.622, 5.495, 6.298], [9.178, 1.832, 10.252], [6.755, 0.876, 11.061], [3.342, 8.028, 7.546], [1.396, 0.926, 5.191], [5.08, 5.308, 6.486], [0.275, 0.231, 12.031], [0.636, 2.404, 13.917], [7.493, 1.018, 7.582], [1.661, 0.425, 11.22], [7.583, 4.963, 12.594], [1.676, 6.366, 6.086], [1.042, 5.564, 11.84], [5.046, 7.943, 13.269], [9.892, 3.05, 9.494], [4.261, 6.503, 5.688], [3.501, 9.579, 9.63], [9.613, 2.291, 14.521], [0.707, 5.04, 6.435], [8.994, 9.54, 10.274], [0.707, 1.94, 7.463], [3.713, 2.164, 11.637], [5.08, 1.998, 7.532], [6.356, 0.887, 12.627], [9.406, 4.481, 21.117], [3.0, 4.297, 13.113], [9.544, -0.264, 18.922], [4.154, 1.894, 22.222], [7.654, 1.895, 22.224], [2.406, 9.809, 19.005], [5.903, 5.843, 22.597], [2.524, 4.468, 15.088], [6.095, 0.188, 16.549], [1.887, 7.223, 18.489], [1.116, 5.1, 16.576], [7.754, 0.149, 18.095], [0.65, 8.617, 20.841], [9.407, 3.039, 22.646], [4.154, 8.617, 20.838], [5.106, 1.949, 18.176], [4.32, 5.694, 17.637], [4.158, 5.895, 20.638], [8.726, 4.462, 15.942], [0.626, 4.171, 14.038], [7.648, 8.616, 20.839], [9.398, 9.729, 21.124], [7.652, 5.897, 20.638], [9.399, 0.595, 22.596], [2.327, 4.598, 19.057], [0.604, 5.655, 18.48], [5.902, 9.733, 21.127], [7.658, 3.366, 20.83], [2.403, 3.036, 22.64], [0.994, 0.646, 18.579], [5.958, 10.008, 19.068], [5.761, 2.183, 16.216], [9.516, 4.359, 18.976], [0.654, 5.897, 20.637], [5.906, 4.483, 21.115], [5.902, 0.598, 22.603], [0.651, 7.14, 22.227], [8.496, -0.146, 13.919], [4.152, 7.141, 22.227], [9.525, 7.988, 15.628], [9.398, 8.285, 22.651], [7.629, 2.248, 17.721], [10.116, 9.814, 15.181], [4.414, 8.557, 17.534], [10.051, 5.92, 15.482], [0.652, 1.894, 22.221], [2.402, 5.841, 22.593], [4.156, 3.365, 20.828], [2.402, 0.594, 22.594], [0.65, 0.646, 20.637], [3.412, 0.424, 16.35], [7.734, 4.128, 18.029], [7.648, 7.141, 22.228], [3.684, 3.202, 16.435], [3.947, 3.561, 18.425], [2.402, 9.728, 21.122], [5.851, 8.722, 16.078], [3.72, 7.184, 18.814], [5.951, 4.312, 19.04], [8.804, 0.428, 16.269], [7.566, 8.711, 17.267], [9.667, 6.359, 13.527], [4.16, 0.646, 20.64], [2.402, 8.284, 22.65], [4.19, 0.199, 18.322], [2.535, 1.908, 18.621], [7.649, 0.647, 20.64], [0.654, 3.366, 20.826], [5.899, 8.288, 22.656], [2.406, 4.48, 21.115], [9.402, 5.843, 22.595], [5.905, 3.041, 22.642], [8.667, 5.985, 12.397], [9.501, 6.545, 17.524], [8.499, 3.311, 14.947], [7.143, 10.066, 13.297], [1.53, 4.268, 12.618], [6.297, 8.849, 13.901], [4.706, 1.869, 14.556], [6.305, 6.773, 16.151], [8.413, 1.144, 14.853], [0.643, 6.303, 13.154], [4.061, 8.037, 14.57], [2.473, 7.822, 14.664], [4.022, 3.314, 12.562], [7.246, 2.315, 14.75], [5.439, 6.455, 12.775], [8.763, 7.8, 16.99], [5.942, 2.194, 13.553], [3.327, 1.756, 15.433], [0.827, 0.156, 16.665], [1.66, 9.033, 15.074], [2.145, 10.134, 16.005], [9.741, 1.442, 11.71], [4.241, 5.437, 15.097], [1.961, 2.326, 14.89]]}, "run_times": ["melt and quench of 2 cells with the learned potential PET-MAD, 64 runs (168 atoms): 2,757 to 4,748 s each on 4 vCPUs (AMD EPYC, Intel Xeon).", "r²SCAN relaxation, 128 runs (168 atoms): 110 to 756 s each on 16 vCPUs (AMD EPYC, Intel Xeon).", "HSE06 single point, 4 runs (168 atoms): 396 to 638 s each on 16 vCPUs (AMD EPYC, Intel Xeon)."]}